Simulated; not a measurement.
{"formula": "Cs3La2AcS6", "space_group": "C2/m", "property": "relaxed structure and formation energy", "method": {"name": "r²SCAN+rVV10", "program": "dft", "known_error": "On compounds with a large volume per atom in our tests, it missed measured formation enthalpies by 0.06 eV per atom and volumes by 1.7% on average."}, "notes": ["A learned potential took the relaxation's first steps, and DFT finished it. No distortion of lower symmetry was looked for, except any that an order of spins or orbitals brings, so the crystal may be unstable against one.", "The values with spin–orbit coupling rest on a further run, with no atom moved. All the others leave it out.", "The hull is built from a list of measured and predicted phases of these elements, in the same method. Most of those were relaxed by a learned potential and then loosely by DFT, which in a few left the potential's cell as it was.", "A label such as Cs1 counts that element's sites, in the structure's order.", "The formation energy is relative to bcc Cs, double hcp La, fcc Ac and orthorhombic S₈.", "Our list of phases has no other structure of this formula, so none was compared.", "Actinium has no stable isotope, so this crystal is radioactive.", "The gap in r²SCAN+rVV10 is typically 20 to 30% too narrow, by our tests."], "values": {"formation_energy_eV_per_atom": -2.191, "energy_above_hull_meV_per_atom": 4, "cohesive_energy_eV_per_atom": 4.95, "band_gap_eV": 2.82, "gap_is_direct": false, "least_direct_gap_eV": 2.9, "density_g_per_cm3": 4.59, "volume_Å3_per_atom": 33.05, "magnetic_order": "none", "formation_energy_with_spin_orbit_eV_per_atom": -2.191, "band_gap_with_spin_orbit_eV": 2.78, "least_direct_gap_with_spin_orbit_eV": 2.84, "dimensions_of_bonding": 3, "is_polar": false, "nearest_neighbours_Å": {"La–S": 2.92, "Ac–S": 3.0, "Cs–S": 3.5}, "neighbours": {"Cs1": "6 S (2 at 3.50 and 4 at 3.55 Å) [CsS₆ octahedron, angles 75 to 105°]", "Cs2": "6 S (2 at 3.50, 2 at 3.55 and 2 at 3.56 Å) [CsS₆ octahedron, angles 75 to 105°]", "La": "6 S at 2.92 Å [LaS₆ octahedron, angles 84 to 95°]", "Ac": "6 S at 3.00 Å [AcS₆ octahedron, angles 84 to 96°]", "S1": "2 La at 2.92 Å, 1 Ac at 3.00 Å and 3 Cs (1 at 3.50 and 2 at 3.55 Å)", "S2": "2 La at 2.92 Å, 1 Ac at 3.00 Å and 3 Cs (1 at 3.50, 1 at 3.55 and 1 at 3.56 Å)"}, "lowest_mixture_of_other_formulas": [{"formula": "CsLaS2", "space_group": "P6_3/mmc", "share_of_atoms": 0.667, "formation_energy_eV_per_atom": -2.196, "structure_is_by_analogy": true}, {"formula": "CsAcS2", "space_group": "P6_3/mmc", "share_of_atoms": 0.333, "formation_energy_eV_per_atom": -2.192, "structure_is_by_analogy": true}], "energy_above_that_mixture_meV_per_atom": 4}, "structure": {"cell": {"a": 7.547, "b": 13.071, "c": 8.425, "beta": 107.39}, "sites": [["Cs", "2a", 0, 0, 0], ["Cs", "4g", 0, 0.3345, 0], ["La", "4h", 0, 0.1668, 0.5], ["Ac", "2d", 0, 0.5, 0.5], ["S", "4i", 0.2227, 0, 0.6907], ["S", "8j", 0.2343, 0.3296, 0.6914]], "relaxed_in": "r²SCAN+rVV10", "before_relaxation": {"source": "a calculated one from the Alexandria database", "space_group": "C2/m", "cell": {"a": 7.618, "b": 13.196, "c": 8.474, "beta": 107.44}, "sites": [["Cs", "2a", 0, 0, 0], ["Cs", "4g", 0, 0.3337, 0], ["La", "4h", 0, 0.1667, 0.5], ["Ac", "2d", 0, 0.5, 0.5], ["S", "4i", 0.222, 0, 0.688], ["S", "8j", 0.2331, 0.3297, 0.6882]]}}, "notes_on_the_results": {"notes": ["Through its 6 S, La shares edges with 3 La and 3 Ac. Through its 6 S, Ac shares edges with 6 La. That count leaves out Cs.", "No moments survive from a start with parallel spins.", "The band gap is indirect, from a point near k = (0.53, 0.01, −0.53) to the zone-boundary point k = (0, 1, 0). The least direct gap lies at a point near k = (0.52, 0.35, −0.49). Here k is in the reciprocal axes of the conventional cell."]}, "run_times": {"relaxation_and_ground_state": ["The learned potential PET-MAD, first guess at the structure, which DFT may not use (12 atoms): 16 s on 4 vCPUs (AMD EPYC).", "r²SCAN+rVV10 single point, 2 runs (12 atoms, 3×3×3 k-mesh): 50 s and 90 s (spin-polarised) on 4 vCPUs (Intel Xeon).", "r²SCAN+rVV10 single point (12 atoms, 100 k-points): 13 s on 16 vCPUs (AMD EPYC).", "r²SCAN+rVV10 relaxation (12 atoms, 3×3×3 k-mesh, 4 steps): 33 s on 16 vCPUs (Intel Xeon).", "r²SCAN+rVV10 single point with band energies, 3 runs (12 atoms, 3×3×3 k-mesh): from 12 s (bands at 70 k-points) to 23 s (bands at 85 k-points) on 16 vCPUs, summing to 52 s.", "r²SCAN+rVV10+SOC single point with band energies (12 atoms, 3×3×3 k-mesh, bands at 12 k-points): 38 s on 16 vCPUs (AMD EPYC).", "Together these used 47 vCPU-minutes."]}}